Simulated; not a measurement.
{"formula": "C10H8N2O6V2Zn", "space_group": "P-1", "property": "electric field gradients and quadrupole couplings", "method": {"name": "r²SCAN+rVV10", "program": "dft", "known_error": "In our tests on 74 crystals, 83 quadrupole couplings of various elements lay typically 10% from the measured ones, and within 25% four times in five, though small ones can be far off."}, "notes": ["The gradients are for atoms at rest. Vzz is the tensor's principal value of largest size. A coupling is the size of eQVzz/h, for the isotope's tabulated quadrupole moment Q (Stone, IAEA, INDC(NDS)-0833, 2021). A site's number counts its element's sites in the structure's order.", "Our tests had no ²H, and no ¹⁴N in a molecule. Where water or a CH₃, NH₃ or NH₄ group turns, a measured coupling is an average, and can be far smaller.", "The remaining notes are on the crystal's structure and ground state.", "The gap in r²SCAN+rVV10 is typically 20 to 30% too narrow, by our tests."], "caution": "Some of these results are doubtful; see the notes after them.", "structure": {"cell": {"a": 7.986, "b": 8.084, "c": 10.214, "alpha": 72.06, "beta": 84.24, "gamma": 76.42}, "sites": [["N", "2i", 0.0905, 0.2618, 0.0742], ["N", "2i", 0.1227, 0.9284, 0.7672], ["H", "2i", 0.0801, 0.4172, 0.6782], ["H", "2i", 0.1344, 0.748, 0.1834], ["H", "2i", 0.1904, 0.069, 0.5717], ["H", "2i", 0.3019, 0.3736, 0.0576], ["H", "2i", 0.3048, 0.4804, 0.8022], ["H", "2i", 0.3457, 0.8108, 0.0556], ["H", "2i", 0.4668, 0.1046, 0.6424], ["H", "2i", 0.455, 0.0264, 0.1124], ["Zn", "2i", 0.0938, 0.1423, 0.2844], ["V", "2i", 0.2344, 0.7269, 0.4764], ["V", "2i", 0.3785, 0.3891, 0.3463], ["C", "2i", 0.0329, 0.7691, 0.9904], ["C", "2i", 0.0381, 0.7167, 0.1332], ["C", "2i", 0.0832, 0.3744, 0.7897], ["C", "2i", 0.1606, 0.8608, 0.9008], ["C", "2i", 0.2071, 0.4099, 0.8572], ["C", "2i", 0.2075, 0.3497, -0.0001], ["C", "2i", 0.2291, 0.0152, 0.6779], ["C", "2i", 0.3128, 0.8746, 0.9488], ["C", "2i", 0.3814, 0.0365, 0.7176], ["C", "2i", 0.4239, 0.9632, 0.855], ["O", "2i", 0.0599, 0.7734, 0.571], ["O", "2i", 0.2305, 0.8913, 0.3301], ["O", "2i", 0.2388, 0.5243, 0.4418], ["O", "2i", 0.2824, 0.234, 0.3325], ["O", "2i", 0.4179, 0.513, 0.1946], ["O", "2i", 0.4223, 0.7046, 0.5637]], "relaxed_in": "r²SCAN+rVV10", "starting_structure": "a measured one from the Crystallography Open Database"}, "values": {"sites": {"N1": {"Vzz_1e21_V_per_m2": -6.39, "asymmetry": 0.04, "isotope": "14N", "quadrupole_coupling_size_MHz": 3.16, "highest_NQR_line_MHz": 2.4}, "N2": {"Vzz_1e21_V_per_m2": -7.11, "asymmetry": 0.1, "isotope": "14N", "quadrupole_coupling_size_MHz": 3.52, "highest_NQR_line_MHz": 2.72}, "H1": {"Vzz_1e21_V_per_m2": 2.77, "asymmetry": 0.05, "isotope": "2H", "quadrupole_coupling_size_MHz": 0.191, "highest_NQR_line_MHz": 0.145}, "H2": {"Vzz_1e21_V_per_m2": 2.8, "asymmetry": 0.08, "isotope": "2H", "quadrupole_coupling_size_MHz": 0.194, "highest_NQR_line_MHz": 0.149}, "H3": {"Vzz_1e21_V_per_m2": 2.74, "asymmetry": 0.06, "isotope": "2H", "quadrupole_coupling_size_MHz": 0.189, "highest_NQR_line_MHz": 0.145}, "H4": {"Vzz_1e21_V_per_m2": 2.67, "asymmetry": 0.07, "isotope": "2H", "quadrupole_coupling_size_MHz": 0.185, "highest_NQR_line_MHz": 0.142}, "H5": {"Vzz_1e21_V_per_m2": 2.79, "asymmetry": 0.06, "isotope": "2H", "quadrupole_coupling_size_MHz": 0.193, "highest_NQR_line_MHz": 0.147}, "H6": {"Vzz_1e21_V_per_m2": 2.79, "asymmetry": 0.08, "isotope": "2H", "quadrupole_coupling_size_MHz": 0.193, "highest_NQR_line_MHz": 0.149}, "H7": {"Vzz_1e21_V_per_m2": 2.84, "asymmetry": 0.05, "isotope": "2H", "quadrupole_coupling_size_MHz": 0.196, "highest_NQR_line_MHz": 0.149}, "H8": {"Vzz_1e21_V_per_m2": 2.86, "asymmetry": 0.03, "isotope": "2H", "quadrupole_coupling_size_MHz": 0.198, "highest_NQR_line_MHz": 0.15}, "Zn": {"Vzz_1e21_V_per_m2": -4.09, "asymmetry": 0.84, "isotope": "67Zn", "quadrupole_coupling_size_MHz": 12.1, "highest_NQR_line_MHz": 3.28}, "V1": {"Vzz_1e21_V_per_m2": -2.21, "asymmetry": 0.75, "Vzz_axis": "at 35° to its shortest bond (to O)", "isotope": "51V", "quadrupole_coupling_size_MHz": 2.78, "highest_NQR_line_MHz": 0.56}, "V2": {"Vzz_1e21_V_per_m2": -3.88, "asymmetry": 0.92, "Vzz_axis": "at 35° to its shortest bond (to O)", "isotope": "51V", "quadrupole_coupling_size_MHz": 4.87, "highest_NQR_line_MHz": 0.949}, "C1": {"Vzz_1e21_V_per_m2": 2.38, "asymmetry": 0.92}, "C2": {"Vzz_1e21_V_per_m2": 3.22, "asymmetry": 0.19}, "C3": {"Vzz_1e21_V_per_m2": 4.15, "asymmetry": 0.04}, "C4": {"Vzz_1e21_V_per_m2": 2.37, "asymmetry": 0.76}, "C5": {"Vzz_1e21_V_per_m2": 3.33, "asymmetry": 0.13}, "C6": {"Vzz_1e21_V_per_m2": 3.26, "asymmetry": 0.9}, "C7": {"Vzz_1e21_V_per_m2": 3.23, "asymmetry": 0.84}, "C8": {"Vzz_1e21_V_per_m2": 3.12, "asymmetry": 0.19}, "C9": {"Vzz_1e21_V_per_m2": 3.41, "asymmetry": 0.08}, "C10": {"Vzz_1e21_V_per_m2": 3.88, "asymmetry": 0.08}, "O1": {"Vzz_1e21_V_per_m2": 3.31, "asymmetry": 0.71, "isotope": "17O", "quadrupole_coupling_size_MHz": 2.05, "highest_NQR_line_MHz": 0.568}, "O2": {"Vzz_1e21_V_per_m2": -2.17, "asymmetry": 0.78, "isotope": "17O", "quadrupole_coupling_size_MHz": 1.34, "highest_NQR_line_MHz": 0.368}, "O3": {"Vzz_1e21_V_per_m2": 3.62, "asymmetry": 0.62, "isotope": "17O", "quadrupole_coupling_size_MHz": 2.24, "highest_NQR_line_MHz": 0.632}, "O4": {"Vzz_1e21_V_per_m2": -4.28, "asymmetry": 0.69, "isotope": "17O", "quadrupole_coupling_size_MHz": 2.65, "highest_NQR_line_MHz": 0.738}, "O5": {"Vzz_1e21_V_per_m2": -2.58, "asymmetry": 0.91, "isotope": "17O", "quadrupole_coupling_size_MHz": 1.59, "highest_NQR_line_MHz": 0.428}, "O6": {"Vzz_1e21_V_per_m2": 4.4, "asymmetry": 0.64, "isotope": "17O", "quadrupole_coupling_size_MHz": 2.73, "highest_NQR_line_MHz": 0.765}}}, "ground_state": {"method": "r²SCAN+rVV10", "program": "dft", "energy_above_hull_meV_per_atom": 163, "magnetic_order": "none"}, "notes_on_the_results": {"notes": ["By Löwdin's projections, V1's d orbitals hold 3.27 electrons, and dxy + dx²−y² − (dxz + dyz)/2 − dz² is −0.13, with z along the axis of Vzz; V2's d orbitals hold 3.28 electrons, and dxy + dx²−y² − (dxz + dyz)/2 − dz² is −0.22, with z along the axis of Vzz. These counts move charge from anions to cations, so they compare only between sites with like neighbours, and to about 0.03 electron. A positive imbalance makes Vzz more positive, but uneven p orbitals, which aren't counted, often outweigh it.", "Where the asymmetry is near 1, Vzz's sign and axis say little."]}, "run_times": {"this_property": ["r²SCAN+rVV10 single point with electric field gradients (58 atoms, 75 k-points): 45 s on 16 vCPUs (AMD EPYC).", "r²SCAN+rVV10 single point (58 atoms, 75 k-points): 59 s on 16 vCPUs (AMD EPYC).", "Together these used 28 vCPU-minutes."]}}